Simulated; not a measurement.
{"formula": "Sr2(PO4)I", "space_group": "P2_1/c", "property": "band gap under pressure", "method": {"name": "r²SCAN, from cells of slightly less and more volume with the shape and atoms relaxed, at 0 K", "program": "dft", "known_error": "In our tests of r²SCAN on nine mostly stiff crystals without moments, the gap's dE/d ln V was on average 1.0 eV from the measured one and its dE/dP 7 meV per GPa, though a soft crystal's error per GPa can be many times that."}, "notes": ["The slopes leave out spin–orbit coupling, which can change them.", "The remaining notes are on the crystal's structure and ground state.", "The gap in r²SCAN is typically 20 to 30% too narrow, by our tests.", "With spin–orbit coupling a gap in r²SCAN is usually too narrow, so it needn't be nearer the real one than the gap without."], "caution": "Some of these results are doubtful; see the notes after them.", "values": {"gap_slope_with_pressure_meV_per_GPa": null, "gap_slope_with_log_volume_eV": null, "least_direct_gap_slope_with_log_volume_eV": null, "hydrostatic_bulk_modulus_GPa": 30.3}, "structure": {"cell": {"a": 9.157, "b": 8.93, "c": 8.436, "beta": 112.09}, "sites": [["Sr", "4e", 0.1475, 0.1954, 0.0381], ["Sr", "4e", 0.2463, 0.6718, 0.9495], ["P", "4e", 0.0415, 0.5531, 0.2417], ["O", "4e", 0.0684, 0.1121, 0.7113], ["O", "4e", 0.1039, 0.5824, 0.4365], ["O", "4e", 0.1238, 0.6656, 0.1646], ["O", "4e", 0.139, 0.0825, 0.3346], ["I", "4e", 0.4912, 0.0998, 0.743]], "relaxed_in": "r²SCAN", "starting_structure": "a calculated one from the Materials Project"}, "ground_state": {"method": "r²SCAN", "program": "dft", "energy_above_hull_meV_per_atom": 0, "band_gap_eV": 4.95, "band_gap_with_spin_orbit_eV": 4.69, "magnetic_order": "none"}, "notes_on_the_results": {"notes": ["With 2% less and more volume (steps of 0.02 in ln V), and the shape and atoms relaxed, the pressure changes by +0.64 and −0.58 GPa, which is a bulk modulus of 30.3 GPa. Each 1% of volume changes a by 0.67%, b by 0.18% and c by 0.23%, and the angles too.", "The r²SCAN gap changes by +62 meV when squeezed and by −71 meV when stretched. Those make no single slope. The squeezed side alone gives a dE/d ln V of −3.10 eV and the stretched side −3.57, and neither counts as a result.", "The least direct gap changes by +63 meV when squeezed and by −73 meV when stretched. Those make no single slope. The squeezed side alone gives a dE/d ln V of −3.17 eV and the stretched side −3.66, and neither counts as a result.", "The remaining notes are on the crystal's structure and ground state.", "The ground state's band edges weren't searched for again with spin–orbit coupling, so its gap with that may be too wide."]}, "run_times": {"this_property": ["r²SCAN relaxation in a fixed cell, 7 runs (32 atoms, 72 k-points): from 25 s (1 step) to 61 s (5 steps) on 16 vCPUs (AMD EPYC), summing to 4.9 min.", "r²SCAN single point with band energies, 3 runs (32 atoms, 16 k-points, bands at 48 k-points): 24 to 25 s each on 16 vCPUs (AMD EPYC), summing to 73 s.", "Together these used 98 vCPU-minutes."]}}